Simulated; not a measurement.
{"formula": "Rb2AgI3", "space_group": "Pnma", "property": "effective masses", "method": {"name": "r²SCAN+rVV10 without spin–orbit coupling or phonons, as the bare bands' conductivity masses, averaged over each edge's carriers at 300 K", "program": "The DFT code and BoltzTraP2 26.3.1", "known_error": "We have no test on bands as narrow as its holes', whose masses depend strongly on the functional, and whose real carriers often hop as small polarons, while in our tests the electrons' masses of 12 semiconductors were 8% off HSE06's."}, "notes": ["A carrier's mass is the harmonic mean over directions.", "The distance to the next band is the least at one k-point, among the states within 0.1 eV of the edge.", "Spin–orbit coupling on its heavy atoms can change the masses markedly.", "Coordinates of k are in the reciprocal axes of the conventional cell.", "The remaining notes are on the crystal's structure and ground state.", "r²SCAN+rVV10 puts Cu's and Ag's filled d levels too high, so such a compound's gap is typically 1 to 2 eV too narrow, and can close.", "With spin–orbit coupling a gap in r²SCAN+rVV10 is usually too narrow, so it needn't be nearer the real one than the gap without."], "caution": "Some of these results are doubtful; see the notes after them.", "structure": {"cell": {"a": 10.134, "b": 4.869, "c": 19.846}, "sites": [["Rb", "4c", 0.0755, 0.25, 0.2104], ["Rb", "4c", 0.2541, 0.25, 0.9585], ["Ag", "4c", 0.1362, 0.25, 0.6365], ["I", "4c", 0.1925, 0.25, 0.7771], ["I", "4c", 0.3847, 0.25, 0.5706], ["I", "4c", 0.498, 0.25, 0.1016]], "relaxed_in": "r²SCAN+rVV10", "starting_structure": "a measured one from the Crystallography Open Database"}, "values": {"electron_mass_mₑ": 0.34, "electron_masses_by_direction_mₑ": {"along b": 0.26, "along a": 0.38, "along c": 0.43}, "electron_density_of_states_mass_mₑ": 0.34, "effective_density_of_conduction_states_at_300_K_per_cm3": 4.9e+18, "conduction_bottom_at": "Γ", "distance_to_the_next_conduction_band_eV": 0.24, "hole_mass_mₑ": 6.0, "hole_masses_by_direction_mₑ": {"along b": 2.8, "along a": 13, "along c": 15}, "hole_density_of_states_mass_mₑ": 6.6, "effective_density_of_valence_states_at_300_K_per_cm3": 4.3e+20, "valence_top_at": "near k = (0.44, 0, 0)", "distance_to_the_next_valence_band_eV": 0.0}, "ground_state": {"method": "r²SCAN+rVV10", "program": "dft", "energy_above_hull_meV_per_atom": 0, "magnetic_order": "none"}, "notes_on_the_results": {"notes": ["With spin–orbit coupling the valence top is at Γ, so the holes' masses may differ from these.", "The remaining notes are on the crystal's structure and ground state.", "The ground state's band edges weren't searched for again with spin–orbit coupling, so its gap with that may be too wide."]}, "run_times": {"this_property": ["r²SCAN+rVV10 single point with band energies, 6 runs (24 atoms, 12 k-points): from 17 s (bands at 22 k-points) to 2.5 min (bands at 320 k-points) on 16 vCPUs (AMD EPYC), summing to 8.3 min.", "r²SCAN+rVV10 single point with band energies (24 atoms, 12 k-points, bands at 1 k-point): 24 s on 4 vCPUs (AMD EPYC).", "BoltzTraP2, band interpolation and Boltzmann transport (24 atoms, 14 bands, 277 irreducible k-points): 8 s on 4 vCPUs (AMD EPYC).", "Together these used 2.2 vCPU-hours."]}}